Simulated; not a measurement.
{"formula": "Cu2CdGeSe4", "space_group": "I-42m", "property": "point defect", "of": {"defect": "Mg on Cu's site"}, "method": {"name": "HSE06 supercell at one k-point, with the atoms held where r²SCAN left them after a search in PBEsol, and corrected for its size", "program": "VASP 6.6.1, with our DFT code for the band gap and the permittivities, and pydefect 0.10.1 for the correction", "known_error": "Twenty donors' levels were 0.13 eV from measured ones on average, but the eight deeper than 0.1 eV were 0.3 off and the worst 1.2."}, "notes": ["A shallow level's depth isn't the hybrid's own, since the model takes its mass and permittivity from the study in r²SCAN.", "The remaining notes are on the crystal's structure and ground state.", "r²SCAN puts Cu's and Ag's filled d levels too high, so such a compound's gap is typically 0.6 to 1.1 eV too narrow, and can close."], "caution": "Some of these results are doubtful; see the notes after them.", "values": {"host_band_gap_eV": 0.85, "stable_charges": [1, 0], "further_charges_may_be_stable": true, "transition_levels": [{"charges": "+1/0", "above_valence_band_eV": 0.85, "below_conduction_band_eV": 0.0, "kind": "shallow donor"}]}, "structure": {"cell": {"a": 5.773, "c": 11.081}, "sites": [["Cu", "4d", 0, 0.5, 0.25], ["Cd", "2a", 0, 0, 0], ["Ge", "2b", 0, 0, 0.5], ["Se", "8i", 0.2307, 0.2307, 0.3648]], "relaxed_in": "r²SCAN", "starting_structure": "a calculated one from the Materials Project"}, "ground_state": {"method": "r²SCAN", "program": "our DFT code", "energy_above_hull_meV_per_atom": 3, "magnetic_order": "none"}, "notes_on_the_results": {"notes": ["Charges from +1 to −1 were calculated, in a supercell of 48 atoms whose images lie 10.7 Å apart. There, at one mean-value k-point, away from Γ, VASP relaxed ten defect structures with PBEsol, and then, with r²SCAN, the best at each charge that the defect held. A relaxation stops, often at its first step in the second functional, once it is predicted to gain under 4 meV more in the first or 8 meV in the second, and that gain is counted. One that runs out of steps may have up to 50 meV left. The size correction (after Kumagai and Oba) uses a static permittivity of 13.2 to 13.5 by axis, from our DFT code's perturbation theory with r²SCAN. That functional gives this crystal a direct gap of only 0.16 eV, so the permittivity is a rough one, from a coarse k-mesh that avoids the points of high symmetry.", "VASP then ran HSE06 on two of the defect's structures and on the perfect cell, with the atoms held. Those are the states that were stable in r²SCAN or might become so, and the hybrid hasn't tested any other charge. The valence-band top is the perfect cell's highest level, moved by r²SCAN's step from its k-point to the true top, and the gap of 0.8 eV is HSE06's by our DFT code.", "As the Fermi level rises through the gap, the defect's charge goes from +1 to 0. (+1/0) is shallow: no deeper state of its electron was found, and a hydrogen-like model with a calculated band mass of 0.082 free-electron masses binds it by under 0.01 eV. No negative state was found to be stable in the gap.", "Counting from the valence-band top, the study from r²SCAN's energies, in the same gap, has (+1/0) shallow, under 0.01 eV from the conduction-band bottom by a hydrogen-like model.", "At a charge of +1, it has 4 Se at 2.54 Å, where Cu had 4 Se at 2.41 Å.", "At a charge of −1 the extra electrons spread widely from each of the search's usual starting structures that settled in PBEsol, whose conduction band lies too low. So four distorted starting structures were relaxed again at a k-point where that band lies 0.20 eV higher. None gave a settled structure with those electrons localised in the gap. A DX centre isn't ruled out.", "With so narrow a gap in r²SCAN the bands are far from parabolic, so the band mass is rough, and so is a shallow level's depth. Only the nearest neighbours are listed, so longer bonds may be left out.", "The remaining notes are on the crystal's structure and ground state.", "An estimate puts this formula's other structure higher. It rests on a stored DFT result in our DFT code's r²SCAN+rVV10, shifted by a fit to the scale of our DFT code's r²SCAN. Only the shift depends on a structure that a learned potential relaxed."]}, "run_times": {"this_property": ["Our DFT code, r²SCAN single point (8 atoms, 75 k-points): 8 s on 4 vCPUs (AMD EPYC).", "Our DFT code, HSE06 single point with band energies, 2 runs (8 atoms, 75 k-points): 41 s (bands at 1 k-point) and 57 s (bands at 3 k-points) on 16 vCPUs (AMD EPYC).", "Our DFT code, HSE06 single point (8 atoms, 75 k-points): 34 s on 16 vCPUs (AMD EPYC).", "Our DFT code, r²SCAN single point with band energies (8 atoms, 5×5×5 k-mesh, bands at 4 k-points): 15 s on 4 vCPUs (AMD EPYC).", "Our DFT code, r²SCAN DFPT permittivity and Born charges with their ground state (8 atoms, 75 k-points): 18 min on 4 vCPUs (AMD EPYC).", "Our DFT code, r²SCAN DFPT Γ-point phonons with their ground state (8 atoms, 75 k-points): 13 min on 16 vCPUs (AMD EPYC).", "pydefect, finite-size charge corrections, 12 runs: 2 to 4 s each on 4 vCPUs (AMD EPYC), summing to 30 s.", "Its runs, timed or not, include those on the perfect crystal, and the semilocal search for the defect's structures."]}}